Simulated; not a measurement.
{"formula": "InAl3As4", "space_group": "P-43m", "property": "a dopant's or impurity's charge states, levels and formation energy", "of": {"defect": "C on In's site"}, "series": ["Guests on In's site in InAl3As4 (P-43m)", "C on In's site in different crystals"], "results": {"r²SCAN": {"method": {"name": "r²SCAN supercell at one k-point, searched from several starting structures in PBEsol, corrected for its size, and set against HSE06's band edges, with the energies of the states that are stable or nearly so from a larger supercell of 96 atoms", "program": "VASP 6.6.1 for the supercells and the alignment of the band edges, and our DFT code for the host's permittivities, gap in HSE06 and competing phases, with our own scripts for the search, the relaxations and the size correction", "known_error": "As it's run here, 16 levels of single donors were 0.12 eV from measured ones on average, or 39% of their mean depth. It gave no value for 4 more, which may be the harder ones. The tests of the method as it's run here weren't blind: the calculation, and our rules for which values count, were refined after results on those cases had been seen, though nothing was fitted to them. With earlier builds and no larger supercell, a blind test missed our pass mark on 20 donors, whose depths were 0.15 eV from measured ones on average (75% of the mean depth). Formation energies were checked only for 8 interstitial 3d metals in Si, and were 0.43 eV (16%) from measured ones on average, and mostly too low.", "formation_energies": "They are VASP's, all raised by 0.01 eV, which is our DFT code's difference from it on single points at a charge of +1, each with its own elements. That is because VASP's PAW files here are lighter."}, "values": {"host_band_gap_in_HSE06_eV": 2.15, "stable_charges": [1, 0, -1], "transition_levels": [{"charges": "+1/0", "above_valence_band_eV": 1.3, "below_conduction_band_eV": 0.85}, {"charges": "0/-1", "above_valence_band_eV": 1.67, "below_conduction_band_eV": 0.48}], "formation_energy_with_fermi_level_at_valence_band_top_eV": {"+1": 3.15, "0": 4.45, "-1": 6.12}, "formation_energy_with_fermi_level_in_mid_gap_eV": 4.23, "growth_for_these_energies": {"favours_the_defect": "most", "chemical_potentials_from_elements_at_0_K_eV": {"C": 0.0, "In": -0.78}, "in_equilibrium_with": ["the phases into which the crystal would decompose, in its place", "elemental As", "elemental C", "solid InAs from the Materials Project"]}, "unpaired_electrons": {"+1": 0, "0": 1, "-1": 0}}, "bader_charges": {"method": "Bader's partition of r²SCAN's density in our DFT code, on VASP's structures and spins, in units of e. They are usually much smaller than formal charges.", "by_the_cell's_charge": {"+1": {"guest": -0.81, "atom_that_it_replaces": 0.83, "nearest_neighbours": [{"element": "As", "count": 4, "mean_charge": -1.13, "in_the_perfect_crystal": -1.78}]}, "0": {"guest": -0.66, "atom_that_it_replaces": 0.83, "nearest_neighbours": [{"element": "As", "count": 4, "mean_charge": -1.32, "in_the_perfect_crystal": -1.78}]}, "−1": {"guest": -0.54, "atom_that_it_replaces": 0.83, "nearest_neighbours": [{"element": "As", "count": 4, "mean_charge": -1.5, "in_the_perfect_crystal": -1.78}]}}}, "second_code": {"method": "Our DFT code repeated the stable states in r²SCAN as single points on VASP's structures and spins, with its own PAW files and its own energies of the elements. It then searched each for a lower electronic state, with the spin free and the atoms held. The structures, the band edges, any change in a larger supercell and any hydrogen-like estimate are taken from the first calculation, so those aren't checked.", "levels_above_valence_band": {"(+1/0)": {"VASP_eV": 1.3, "dft_eV": 1.31, "difference_as_percent_of_the_gap": 0.4}, "(0/−1)": {"VASP_eV": 1.67, "dft_eV": 1.67, "difference_as_percent_of_the_gap": 0.2}}, "formation_energy_from_the_elements_in_mid_gap": {"VASP_eV": 5.0, "dft_eV": 5.0, "difference_as_percent": 0.1}, "search_by_charge": {"+1": "It found no state more than 0.05 eV lower.", "0": "It found no state more than 0.05 eV lower.", "−1": "It found no state more than 0.05 eV lower."}}, "g0w0": {"method": "Our DFT code ran G₀W₀ from r²SCAN, without spin–orbit coupling, on the host's own cell, with a k-mesh of 3×3×3, and on the defect's closed shells, with the supercell's 48 sites and one k-point. A closed shell's quasiparticle gives the level with the atoms held, and our own code corrects that for the cell's size, taking its charge as a point. VASP's energy of the relaxation that follows is added where an electron leaves, and subtracted where one arrives. A level that takes several electrons at once is the mean of its steps. These levels weren't converged in the cell's size or checked against measurements, and a d or f level can depend strongly on the functional from which G₀W₀ starts.", "host's_gap_eV": 2.34, "levels": {"(+1/0)": {"r²SCAN's_level_as_percent_of_HSE06's_gap": 60, "G₀W₀'s_level_above_its_valence_band_eV": 1.5, "as_percent_of_its_gap": 64, "steps": [{"from_charge": 1, "to_charge": 0, "G₀W₀'s_level_with_the_atoms_held_eV": 1.78, "r²SCAN's_relaxation_energy_eV": 0.2, "change_in_a_larger_supercell_eV": -0.08}]}, "(0/−1)": {"r²SCAN's_level_as_percent_of_HSE06's_gap": 77, "G₀W₀'s_level_above_its_valence_band_eV": 1.83, "as_percent_of_its_gap": 78, "steps": [{"from_charge": -1, "to_charge": 0, "G₀W₀'s_level_with_the_atoms_held_eV": 1.74, "r²SCAN's_relaxation_energy_eV": 0.15, "change_in_a_larger_supercell_eV": -0.06}]}}}}, "HSE06": {"method": {"name": "HSE06 supercell at one k-point, with the atoms relaxed from where r²SCAN left them after a search in PBEsol, and corrected for its size, with r²SCAN's changes of energy in a larger supercell of 96 atoms", "program": "Our DFT code, after the semilocal runs in VASP 6.6.1, with our own scripts for the search, the relaxations and the size correction", "known_error": "As it's run here, 19 levels of single donors were 0.10 eV from measured ones on average, or 32% of their mean depth. It gave no value for 1 more, which may be the harder ones. The tests of the method as it's run here weren't blind: the calculation, and our rules for which values count, were refined after results on those cases had been seen, though nothing was fitted to them. With an earlier build of VASP, no larger supercell and the atoms held, a blind test missed our pass mark on 20 donors, whose depths were 0.13 eV from measured ones on average (59% of the mean depth)."}, "values": {"host_band_gap_eV": 2.15, "stable_charges": [1, 0, -1], "transition_levels": [{"charges": "+1/0", "above_valence_band_eV": 1.43, "below_conduction_band_eV": 0.73}, {"charges": "0/-1", "above_valence_band_eV": 1.76, "below_conduction_band_eV": 0.4}]}}, "DD-RSH-CAM": {"method": {"name": "DD-RSH-CAM supercell at one k-point, with the atoms relaxed from where r²SCAN left them after a search in PBEsol, and corrected for its size, with r²SCAN's changes of energy in a larger supercell of 96 atoms", "program": "Our DFT code, after the semilocal runs in VASP 6.6.1, with our own scripts for the search, the relaxations and the size correction", "known_error": "As it's run here, 20 levels of single donors were 0.15 eV from measured ones on average, or 50% of their mean depth, and mostly too deep. The tests of the method as it's run here weren't blind: the calculation, and our rules for which values count, were refined after results on those cases had been seen, though nothing was fitted to them. With an earlier build of VASP, no larger supercell and the atoms held, a blind test missed our pass mark on 17 donors, whose depths were 0.19 eV from measured ones on average (79% of the mean depth)."}, "values": {"host_band_gap_eV": 2.26, "stable_charges": [1, 0, -1], "transition_levels": [{"charges": "+1/0", "above_valence_band_eV": 1.42, "below_conduction_band_eV": 0.84}, {"charges": "0/-1", "above_valence_band_eV": 1.77, "below_conduction_band_eV": 0.49}]}}}, "formation_energy_from_the_elements_in_mid_gap": {"about": "The guest comes from its element at 0 K, and any atom that it replaces returns to its own, so no compound limits their chemical potentials. The Fermi level is in the middle of HSE06's gap, and each method has its own lowest charge there. The elements have r²SCAN's structures and magnetic orders in each method, but for weak moments and moves worth under 0.05 eV, and any change that r²SCAN found in a larger supercell is added in each. Unless it's noted otherwise, the r²SCAN and rev-vdW-DF2 values are VASP's, shifted by our DFT code's difference from it on single points in r²SCAN. The HSE06 value comes from the same code and supercells as its levels, with no dispersion forces. The rev-vdW-DF2 value comes from single points in VASP on r²SCAN's structures and spins, at each charge within 0.5 eV of the lowest in r²SCAN. HSE06's and rev-vdW-DF2's formation energies haven't been checked against measurements.", "r²SCAN": {"program": "VASP, shifted towards our DFT code", "charge": 1, "energy_eV": 5.0}, "HSE06": {"program": "our DFT code", "charge": 1, "energy_eV": 4.94, "by_charge_with_fermi_level_at_valence_band_top_eV": {"+1": 3.86, "0": 5.29, "−1": 7.04}}, "rev-vdW-DF2": {"program": "VASP, shifted towards our DFT code", "charge": 1, "energy_eV": 4.1}, "agreement": {"on_the_sign": "they agree", "spread_eV": 0.9, "spread_as_percent_of_the_mean_size": 19}}, "explaining_quantities": {"about": "These are for the first supercell, and the charges that came out stable, except those whose energy is only an estimate. Each functional relaxes from the last one's structure, and stops once it's predicted to gain under 8 meV more (16 in r²SCAN, after its first step), so distances may be a few hundredths of an Å off its own minimum, or still the last one's. One k-point can split bonds that should be equal, by as much as 6% for a soft centre in a narrow gap, and so a splitting of that size doesn't show a real distortion. A guest's move off its site may be false too. Orbitals are Kohn–Sham ones at the supercell's one k-point, which misses the band edges, and count from that functional's own valence-band top with no correction for the cell's charge, so they aren't transition levels. The nearest atoms needn't all be bonded.", "host_band_edges_on_r²SCAN's_structure_with_the_mean_potentials_aligned": {"r²SCAN": {"valence_band_top_eV": 0.0, "conduction_band_bottom_eV": 1.87}, "HSE06": {"valence_band_top_eV": -0.21, "conduction_band_bottom_eV": 1.94}}, "host_static_permittivity_in_r²SCAN_principal_values": [11.2, 11.2, 11.2], "r²SCAN": {"moments_and_shares": "within VASP's atomic spheres", "nearest_atoms_of_the_replaced_atom_Å": {"As": [2.61, 2.61, 2.61, 2.61]}, "by_charge": {"+1": {"nearest_atoms_Å": {"As": [2.11, 2.11, 2.11, 2.12]}, "guest_off_its_site_Å": 0.03, "largest_move_of_a_host_atom_Å": 0.51, "the_cell's_moment_μB": 0, "highest_filled_orbital": {"eV": -0.41, "percent_on_the_guest": 0}, "lowest_empty_orbital": {"eV": 1.43, "percent_on_the_guest": 22}}, "0": {"nearest_atoms_Å": {"As": [2.17, 2.18, 2.18, 2.19]}, "guest_off_its_site_Å": 0.02, "largest_move_of_a_host_atom_Å": 0.44, "the_cell's_moment_μB": 1, "moment_on_the_guest_μB": 0.13, "highest_filled_orbital": {"eV": 1.21, "percent_on_the_guest": 22}, "lowest_empty_orbital": {"eV": 1.51, "percent_on_the_guest": 22}}, "-1": {"nearest_atoms_Å": {"As": [2.24, 2.25, 2.25, 2.25]}, "guest_off_its_site_Å": 0.01, "largest_move_of_a_host_atom_Å": 0.36, "the_cell's_moment_μB": 0, "highest_filled_orbital": {"eV": 1.31, "percent_on_the_guest": 22}, "lowest_empty_orbital": {"eV": 2.19, "percent_on_the_guest": 10}}}}, "HSE06": {"moments_and_shares": "Hirshfeld's and Voronoi's, in our DFT code", "nearest_atoms_of_the_replaced_atom_Å": {"As": [2.61, 2.61, 2.61, 2.61]}, "by_charge": {"+1": {"nearest_atoms_Å": {"As": [2.1, 2.11, 2.11, 2.11]}, "guest_off_its_site_Å": 0.04, "largest_move_of_a_host_atom_Å": 0.52, "the_cell's_moment_μB": 0, "highest_filled_orbital": {"eV": -0.45, "percent_on_the_guest": 0}, "lowest_empty_orbital": {"eV": 1.86, "percent_on_the_guest": 12}}, "0": {"nearest_atoms_Å": {"As": [2.16, 2.17, 2.17, 2.18]}, "guest_off_its_site_Å": 0.02, "largest_move_of_a_host_atom_Å": 0.45, "the_cell's_moment_μB": 1, "moment_on_the_guest_μB": 0.12, "highest_filled_orbital": {"eV": 1.34, "percent_on_the_guest": 13}, "lowest_empty_orbital": {"eV": 1.91, "percent_on_the_guest": 12}}, "-1": {"nearest_atoms_Å": {"As": [2.23, 2.24, 2.24, 2.24]}, "guest_off_its_site_Å": 0.01, "largest_move_of_a_host_atom_Å": 0.37, "the_cell's_moment_μB": 0, "highest_filled_orbital": {"eV": 1.4, "percent_on_the_guest": 13}, "lowest_empty_orbital": {"eV": 2.49, "percent_on_the_guest": 5}}}}, "DD-RSH-CAM": {"moments_and_shares": "Hirshfeld's and Voronoi's, in our DFT code", "nearest_atoms_of_the_replaced_atom_Å": {"As": [2.61, 2.61, 2.61, 2.61]}, "by_charge": {"+1": {"nearest_atoms_Å": {"As": [2.1, 2.1, 2.1, 2.11]}, "guest_off_its_site_Å": 0.04, "largest_move_of_a_host_atom_Å": 0.52, "the_cell's_moment_μB": 0, "highest_filled_orbital": {"eV": -0.45, "percent_on_the_guest": 0}, "lowest_empty_orbital": {"eV": 1.92, "percent_on_the_guest": 11}}, "0": {"nearest_atoms_Å": {"As": [2.16, 2.17, 2.17, 2.18]}, "guest_off_its_site_Å": 0.02, "largest_move_of_a_host_atom_Å": 0.45, "the_cell's_moment_μB": 1, "moment_on_the_guest_μB": 0.13, "highest_filled_orbital": {"eV": 1.26, "percent_on_the_guest": 12}, "lowest_empty_orbital": {"eV": 1.98, "percent_on_the_guest": 12}}, "-1": {"nearest_atoms_Å": {"As": [2.23, 2.24, 2.24, 2.24]}, "guest_off_its_site_Å": 0.01, "largest_move_of_a_host_atom_Å": 0.38, "the_cell's_moment_μB": 0, "highest_filled_orbital": {"eV": 1.33, "percent_on_the_guest": 12}, "lowest_empty_orbital": {"eV": 2.59, "percent_on_the_guest": 4}}}}}, "structure": {"host": {"relaxed_in": "r²SCAN", "relaxed_by": "our DFT code", "cell": {"a": 5.781}, "sites": [["In", "1a", 0, 0, 0], ["Al", "3c", 0, 0.5, 0.5], ["As", "4e", 0.2605, 0.2605, 0.2605]], "starting_structure": "an ordered model of a disordered alloy, made by putting other elements into a structure from the Materials Project or the Crystallography Open Database and relaxing it with the learned potential PET-OMat"}, "defect_in_r²SCAN": {"supercell_vectors_Å": [[-5.781, -5.781, 5.781], [-5.781, 5.781, 5.781], [-5.781, 0.0, -11.561]], "the_16_nearest_atoms_from_the_guest_by_charge_Å": {"+1": [["As", -1.22, -1.21, 1.22], ["As", -1.22, 1.22, -1.21], ["As", 1.22, 1.22, 1.21], ["As", 1.24, -1.21, -1.22], ["Al", -0.06, -2.8, -2.79], ["Al", 0.07, -2.8, 2.79], ["Al", -2.8, -2.81, -0.07], ["Al", -0.06, 2.79, 2.82], ["Al", -2.81, 2.8, 0.08], ["Al", -2.82, -0.06, -2.8], ["Al", 0.07, 2.79, -2.83], ["Al", 2.81, -2.81, 0.06], ["Al", 2.83, -0.06, 2.8], ["Al", 2.82, 2.8, -0.08], ["Al", -2.81, 0.07, 2.84], ["Al", 2.83, 0.07, -2.84]], "0": [["As", -1.26, -1.25, 1.25], ["As", -1.25, 1.26, -1.26], ["As", 1.26, 1.26, 1.25], ["As", 1.27, -1.26, -1.27], ["Al", 0.04, -2.8, 2.79], ["Al", -0.04, 2.8, 2.81], ["Al", -0.02, -2.8, -2.8], ["Al", -2.8, 2.81, 0.05], ["Al", 2.81, -0.03, 2.8], ["Al", -2.81, -0.03, -2.8], ["Al", -2.8, -2.81, -0.04], ["Al", 0.05, 2.8, -2.82], ["Al", 2.81, -2.81, 0.03], ["Al", 2.82, 2.8, -0.06], ["Al", -2.8, 0.04, 2.82], ["Al", 2.82, 0.04, -2.83]], "-1": [["As", -1.3, -1.29, 1.3], ["As", 1.3, -1.29, -1.31], ["As", 1.3, 1.32, 1.29], ["As", -1.29, 1.31, -1.3], ["Al", 0.0, -2.8, 2.79], ["Al", 2.81, 0.02, 2.79], ["Al", -0.01, 2.81, 2.8], ["Al", -2.8, -2.81, 0.0], ["Al", -2.8, 0.02, -2.81], ["Al", -2.8, 2.81, 0.01], ["Al", 0.01, -2.8, -2.81], ["Al", 2.81, -2.8, -0.02], ["Al", -2.81, 0.01, 2.81], ["Al", 2.81, 2.81, -0.03], ["Al", 0.02, 2.81, -2.82], ["Al", 2.82, 0.01, -2.83]]}}}, "notes": {"on all the methods": ["Charges from +1 to −1 were calculated, in a supercell of 48 atoms whose images lie 10.0 Å apart. There, at one mean-value k-point, away from Γ, VASP relaxed 21 defect structures with PBEsol, and then, with r²SCAN, the best at each charge that the defect held. A relaxation stops, often at its first step in the second functional, once it is predicted to gain under 4 meV more in the first or 8 meV in the second (16 after its first step), and that gain is counted. One that runs out of steps may have up to 50 meV left. The size correction (after Kumagai and Oba) uses a static permittivity of 11.2. Of the structures in PBEsol, 12 began from random distortions, at charges of +1, 0 and −1. Where PBEsol left other forms near the best there, the lowest few were relaxed in r²SCAN too. That stage found no clearly lower state that is counted.", "Only the nearest neighbours are listed, so longer bonds may be left out.", "Every value leaves out spin–orbit coupling, which in r²SCAN narrows the host's gap by 0.10 eV (5%).", "The host was relaxed with its symmetry kept. On a coarser k-mesh that both codes took, VASP's gap with the supercell's PAW files differs from our DFT code's in HSE06 by +0.001 eV (+0.0%), and in DD-RSH-CAM by +0.015 eV (+0.7%).", "DD-RSH-CAM's share of exact exchange comes from the electronic permittivity in r²SCAN, and wasn't made self-consistent. Fitted to the screening in the random-phase approximation on r²SCAN's bands, its inverse range is 1.19 Å⁻¹.", "The search can still miss a lower structure. In 91 settled defects of a random sample, twelve further random starting structures at each charge that they held lowered the least energy at some Fermi level by over 0.1 eV in 11, in r²SCAN's first supercell. The median of those falls was 0.4 eV (17% of the gap), and the largest 1.9 eV. Counting unstable charges too, 27 of 424 states fell by over 0.1 eV. This record's values include no such further random structures.", "To scale any error here, 0.1 eV is 4.6% of this crystal's gap in HSE06. The tests and other runs of ours that the methods' notes cite mostly used earlier builds of the programs."], "on r²SCAN": ["Aligned by the mean electrostatic potential, HSE06's valence-band top lies 0.21 eV below r²SCAN's, and its conduction-band bottom 0.07 eV above r²SCAN's, whose gap is 1.87 eV with the supercell's settings. Unless it is said below, a deep level stays put while those edges move, so its depth changes by that edge's shift.", "With r²SCAN, VASP also relaxed the states that are stable or nearly so in a larger supercell, of 96 atoms whose images lie 14.2 Å apart, and corrected them likewise. That changed their energies by +0.13 eV at +1, +0.05 eV at 0 and −0.01 eV at −1. The results include those changes, while the structures and the relaxation that follows a capture are the first cell's. Any other charge takes the change of the nearest one that was repeated. Counting from the valence-band top, the first cell alone gave (+1/0) at 1.38 eV; (0/−1) at 1.73 eV. A still larger cell might move the formation energy by up to as much again, either way.", "At a charge of +1, it has 4 As at 2.11 Å, where In had 4 As at 2.61 Å. At a charge of 0, with one unpaired electron, it has 4 As at 2.18 Å, where In had 4 As at 2.61 Å. At a charge of −1, it has 4 As at 2.25 Å, where In had 4 As at 2.61 Å.", "These energies put the crystal 11 meV per atom above its competing phases of other formulas, which is within the functional's error, so it is taken as level with them, which narrows the chemical potentials' range or fixes them.", "At a charge of 0 the defect can capture a hole from the valence-band top, which frees 1.30 eV. Of that relaxation, 0.04 eV is the correction for the cell's size, mostly for the ions' polarisation beyond it. The motion and its forces are only those within the cell. By the forces that set off that motion, the phonons' mean energy is 31 meV, and so the Huang–Rhys factor is 5.1. That makes the band 0.17 eV wide at half its height in the cold, and 0.23 eV at 300 K. The two states' parabolas cross 2.0 eV up, which is the classical barrier to capture without light. Any error in HSE06's gap passes into these energies. Stiff modes rule the phonons' mean energy, so the Huang–Rhys factor is a lower bound. In our tests of an earlier version of this method in GaN, emission peaks were 0.15 to 0.9 eV too low, or 4 to 26% of its gap.", "The chemical potentials rest on energies at 0 K in r²SCAN, by our DFT code, of the elements, the host and any competing phases, each relaxed within its symmetry and searched for lower magnetic states in small cells. Those phases were picked from lists of known and predicted crystals by earlier calculations and learned potentials' estimates, so one may have been missed. Unmeasured cells that seem to be only the host with a little of the guest weren't counted."], "on HSE06": ["Our DFT code then relaxed the perfect cell and three of the defect's structures in HSE06, on the same lattice. The perfect cell's atoms hardly moved. The valence-band top and the gap of 2.15 eV are HSE06's by our DFT code for the crystal's own cell, whose atoms were relaxed likewise, but on a k-mesh and with its symmetry kept. That hardly changed the gap.", "At each structure's end our DFT code searched for a lower electronic state, with the net spin free. The atoms were held in that search, so it can miss a state that is lower only once they have moved. For the states that count it found none more than 0.03 eV lower.", "With r²SCAN, VASP also relaxed the states that are stable or nearly so in a larger supercell, of 96 atoms whose images lie 14.2 Å apart, and corrected them likewise. That changed their energies by +0.13 eV at +1, +0.05 eV at 0 and −0.01 eV at −1. HSE06 wasn't run in that cell, and its energies at those charges are given the same changes. Any other charge takes the change of the nearest one that was repeated.", "Counting from the valence-band top, the study from r²SCAN's energies, in the same gap, has (+1/0) at 1.30 eV; (0/−1) at 1.67 eV.", "At a charge of +1, it has 4 As at 2.11 Å, where In had 4 As at 2.61 Å. At a charge of 0, with one unpaired electron and 55% of the atoms' spin on one C and four As, it has 4 As at 2.17 Å, where In had 4 As at 2.61 Å. At a charge of −1, it has 4 As at 2.24 Å, where In had 4 As at 2.61 Å.", "The defect's own relaxation in HSE06 gained 0.00 eV at +1, 0.01 eV at 0 and 0.01 eV at −1.", "Of that relaxation, 0.04 eV is the correction for the cell's size, mostly for the ions' polarisation beyond it. The motion and its forces are only those within the cell. By the forces that set off that motion, the phonons' mean energy is 32 meV, and so the Huang–Rhys factor is 6.6. That makes the band 0.19 eV wide at half its height in the cold, and 0.26 eV at 300 K. The two states' parabolas cross 1.8 eV up, which is the classical barrier to capture without light. Any error in HSE06's gap passes into these energies. Stiff modes rule the phonons' mean energy, so the Huang–Rhys factor is a lower bound. This hybrid's light, as it's calculated here, wasn't checked against measurement."], "on DD-RSH-CAM": ["Our DFT code then relaxed the perfect cell and three of the defect's structures in DD-RSH-CAM, on the same lattice. The perfect cell's atoms hardly moved. The valence-band top and the gap of 2.26 eV are DD-RSH-CAM's by our DFT code for the crystal's own cell, whose atoms were relaxed likewise, but on a k-mesh and with its symmetry kept. That hardly changed the gap. DD-RSH-CAM's share of exact exchange falls from 100% at short range to 11% at long range, which is the inverse of the crystal's electronic permittivity, and is half way between at 0.4 Å.", "At each structure's end our DFT code searched for a lower electronic state, with the net spin free. The atoms were held in that search, so it can miss a state that is lower only once they have moved. For the states that count it found none more than 0.03 eV lower.", "With r²SCAN, VASP also relaxed the states that are stable or nearly so in a larger supercell, of 96 atoms whose images lie 14.2 Å apart, and corrected them likewise. That changed their energies by +0.13 eV at +1, +0.05 eV at 0 and −0.01 eV at −1. DD-RSH-CAM wasn't run in that cell, and its energies at those charges are given the same changes. Any other charge takes the change of the nearest one that was repeated.", "Counting from the valence-band top, the study from r²SCAN's energies, in HSE06's gap of 2.2 eV, has (+1/0) at 1.30 eV; (0/−1) at 1.67 eV. That puts (+1/0) 0.85 eV and (0/−1) 0.49 eV below HSE06's conduction-band bottom.", "At a charge of +1, it has 4 As at 2.10 Å, where In had 4 As at 2.61 Å. At a charge of 0, with one unpaired electron and 55% of the atoms' spin on one C and four As, it has 4 As at 2.17 Å, where In had 4 As at 2.61 Å. At a charge of −1, it has 4 As at 2.24 Å, where In had 4 As at 2.61 Å.", "The defect's own relaxation in DD-RSH-CAM gained 0.01 eV at +1, 0.02 eV at 0 and 0.02 eV at −1.", "The atoms then move, by 1.8 amu^½ Å in mass-weighted distance, and give 0.21 eV to phonons, so the emission peaks at 1.20 eV. Of that relaxation, 0.04 eV is the correction for the cell's size, mostly for the ions' polarisation beyond it. The motion and its forces are only those within the cell. By the forces that set off that motion, the phonons' mean energy is 32 meV, and so the Huang–Rhys factor is 6.7. That makes the band 0.19 eV wide at half its height in the cold, and 0.26 eV at 300 K. The two states' parabolas cross 1.7 eV up, which is the classical barrier to capture without light. Any error in DD-RSH-CAM's gap passes into these energies. Stiff modes rule the phonons' mean energy, so the Huang–Rhys factor is a lower bound. This hybrid's light, as it's calculated here, wasn't checked against measurement."]}, "run_times": ["HSE06 single point, with a search for lower states, in our DFT code, 2 runs (48 atoms): 219 to 412 s each on 8 vCPUs (Intel Xeon).", "HSE06 relaxation, with a search for lower states, in our DFT code, 4 runs (48 atoms): 148 to 1,427 s each on 8 vCPUs (Intel Xeon).", "HSE06 band edges of the host in our DFT code, 2 runs (8 atoms): 9 to 19 s each on 16 vCPUs (AMD EPYC, Intel Xeon).", "HSE06 relaxation of the host's own cell in our DFT code (8 atoms): 13 s on 8 vCPUs (AMD EPYC).", "DD-RSH-CAM single point, with a search for lower states, in our DFT code, 2 runs (48 atoms): 130 to 655 s each on 8 vCPUs (Intel Xeon).", "DD-RSH-CAM relaxation, with a search for lower states, in our DFT code, 4 runs (48 atoms): 129 to 897 s each on 8 vCPUs (Intel Xeon).", "DD-RSH-CAM band edges of the host in our DFT code, 2 runs (8 atoms): 11 to 12 s each on 16 vCPUs (AMD EPYC).", "DD-RSH-CAM relaxation of the host's own cell in our DFT code (8 atoms): 19 s on 8 vCPUs (AMD EPYC).", "HSE06 single point of a reference in our DFT code, 2 runs (1 to 4 atoms): 16 to 20 s each on 8 vCPUs (AMD EPYC).", "r²SCAN single point, with a search for lower states, in our DFT code, 4 runs (48 atoms): 37 to 134 s each on 8 vCPUs (AMD EPYC, Intel Xeon).", "r²SCAN single point of a reference in our DFT code, 2 runs (1 to 4 atoms): 3 to 4 s each on 8 vCPUs (AMD EPYC).", "G₀W₀ of the host in our DFT code (8 atoms): 47 s on 16 vCPUs (Intel Xeon).", "G₀W₀ of a doped supercell in our DFT code, 2 runs (48 atoms): 125 to 140 s each on 16 vCPUs (Intel Xeon)."]}